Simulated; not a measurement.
{"formula": "CaMn3P2", "space_group": "C2/m", "property": "electric field gradients and quadrupole couplings", "method": {"name": "r²SCAN", "program": "dft", "known_error": "In our tests on 74 crystals, none a known magnet or with a U, 83 quadrupole couplings lay typically 10% from the measured ones, but small ones can be far off, and in four salts with nearly degenerate d orbitals Fe's Mössbauer splittings were mostly 1.6 to 3 times too large."}, "notes": ["The gradients are for atoms at rest. Vzz is the tensor's principal value of largest size. A coupling is the size of eQVzz/h, for the isotope's tabulated quadrupole moment Q (Stone, IAEA, INDC(NDS)-0833, 2021). A site's number counts its element's sites in the structure's order.", "The gradients are those of the magnetic state, whose order, uneven filling of the orbitals or slight distortion can give a site a gradient or an asymmetry that the structure's symmetry forbids. Where it makes a site's atoms differ, the largest is given. An NQR line leaves out the hyperfine field of that order, which would split it.", "The remaining notes are on the crystal's structure and ground state.", "r²SCAN can give a metal moments that are too large, or that the real one lacks, and can choose the wrong order.", "r²SCAN's large moments on Mn made several metals' volumes over 5% too large in our tests."], "caution": "Some of these results are doubtful; see the notes after them.", "values": {"sites": {"Ca": {"Vzz_1e21_V_per_m2": 2.72, "asymmetry": 0.38, "isotope": "43Ca", "quadrupole_coupling_size_MHz": 2.68, "highest_NQR_line_MHz": 0.566}, "Mn1": {"Vzz_1e21_V_per_m2": 4.83, "asymmetry": 0.52, "Vzz_axis": "at 88° to its shortest bond (to P)", "isotope": "55Mn", "quadrupole_coupling_size_MHz": 38.5, "highest_NQR_line_MHz": 11.0}, "Mn2": {"Vzz_1e21_V_per_m2": -3.33, "asymmetry": 0.96, "Vzz_axis": "at 42° to its shortest bond (to P)", "isotope": "55Mn", "quadrupole_coupling_size_MHz": 26.6, "highest_NQR_line_MHz": 7.07}, "Mn3": {"Vzz_1e21_V_per_m2": 5.95, "asymmetry": 0.73, "Vzz_axis": "at 75° to its shortest bond (to P)", "isotope": "55Mn", "quadrupole_coupling_size_MHz": 47.5, "highest_NQR_line_MHz": 13.1}, "P1": {"Vzz_1e21_V_per_m2": 1.11, "asymmetry": 0.12}, "P2": {"Vzz_1e21_V_per_m2": 1.35, "asymmetry": 0.74}}}, "structure": {"cell": {"a": 15.396, "b": 3.767, "c": 8.556, "beta": 121.61}, "sites": [["Ca", "4i", 0.1317, 0, 0.0979], ["Mn", "4i", 0.0351, 0, 0.3872], ["Mn", "4i", 0.3212, 0, 0.5489], ["Mn", "4i", 0.3982, 0, 0.3336], ["P", "4i", 0.2067, 0, 0.6631], ["P", "4i", 0.4961, 0, 0.8]], "relaxed_in": "r²SCAN", "starting_structure": "a calculated one from the Alexandria database"}, "ground_state": {"method": "r²SCAN", "program": "dft", "energy_above_hull_meV_per_atom": 134, "magnetic_order": "antiferromagnetic"}, "notes_on_the_results": {"notes": ["By Löwdin's projections, Mn1's d orbitals hold 5.73 electrons, and dxy + dx²−y² − (dxz + dyz)/2 − dz² is +0.25, with z along the axis of Vzz; Mn2's d orbitals hold 5.79 electrons, and dxy + dx²−y² − (dxz + dyz)/2 − dz² is −0.07, with z along the axis of Vzz; Mn3's d orbitals hold 5.63 electrons, and dxy + dx²−y² − (dxz + dyz)/2 − dz² is +0.15, with z along the axis of Vzz. These counts move charge from anions to cations, so they compare only between sites with like neighbours, and to about 0.03 electron. A positive imbalance makes Vzz more positive, but uneven p orbitals, which aren't counted, often outweigh it.", "At Ca, P1 and P2, a coarser mesh of k-points may change the gradient by up to a quarter, or by 0.04 × 10²¹ V/m² where it is small.", "Where the asymmetry is near 1, Vzz's sign and axis say little.", "The remaining notes are on the crystal's structure and ground state.", "The crystal's relaxation moved far from the starting structure."]}, "run_times": {"this_property": ["r²SCAN single point with electric field gradients, 2 runs (24 atoms, spin-polarised): 70 s (216 k-points) and 99 s (468 k-points) on 16 vCPUs (AMD EPYC).", "r²SCAN single point (24 atoms, 240 k-points, spin-polarised): 1.7 min on 16 vCPUs (AMD EPYC).", "Together these used 72 vCPU-minutes."]}}